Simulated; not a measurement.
{"formula": "Fr2PdCl6", "space_group": "Fm-3m", "property": "band gap", "method": {"name": "HSE06, without phonons or spin–orbit coupling, but for the values that name the coupling", "program": "dft", "known_error": "We have no test on such crystals, and in our tests on nine compounds of Pd, Pt or Ir without moments, none an oxide, fluoride or chloride, HSE06 missed the measured gap by 0.3 eV on average, either way."}, "notes": ["If this gap lies between the filled and the empty d levels of Pd, excitations within that shell can absorb light far below it.", "The change that spin–orbit coupling makes to the gap is from HSE06 made self-consistent with it.", "The remaining notes are on the crystal's structure and ground state.", "Nearly all the compounds of Fr from which the hull is built are copies of like elements' compounds, so a missing competing phase is likelier than usual."], "structure": {"cell": {"a": 10.297}, "sites": [["Fr", "8c", 0.25, 0.25, 0.25], ["Pd", "4a", 0, 0, 0], ["Cl", "24e", 0.2269, 0, 0]], "relaxed_in": "r²SCAN+rVV10", "starting_structure": "a guess, made by putting other elements into another crystal's structure, with its cell estimated from like compounds, by learned potentials and a fit to DFT's volumes"}, "values": {"band_gap_eV": 2.58, "gap_type": "indirect, but nearly direct", "valence_top_at": "Γ", "conduction_bottom_at": "X", "least_direct_gap_eV": 2.6, "least_direct_gap_at": "X", "band_gap_with_spin_orbit_eV": 2.53, "gap_type_with_spin_orbit": "indirect", "least_direct_gap_with_spin_orbit_eV": 2.6}, "ground_state": {"method": "r²SCAN+rVV10", "program": "dft", "energy_above_hull_meV_per_atom": 0, "band_gap_eV": 1.6, "band_gap_with_spin_orbit_eV": 1.57, "magnetic_order": "none"}, "run_times": {"this_property": ["HSE06 single point, 2 runs (9 atoms): 16 s (16 k-points) and 64 s (4×4×4 k-mesh) on 16 vCPUs.", "HSE06+SOC single point (9 atoms, 16 k-points): 49 s on 32 vCPUs (AMD EPYC).", "Together these used 47 vCPU-minutes."]}}